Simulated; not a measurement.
{"formula": "Rb5GaAs2", "space_group": "R-3m", "property": "electric field gradients and quadrupole couplings", "method": {"name": "r²SCAN+rVV10", "program": "dft", "known_error": "In our tests on 74 crystals, 83 quadrupole couplings of various elements lay typically 10% from the measured ones, and within 25% four times in five, though small ones can be far off."}, "notes": ["The gradients are for atoms at rest. Vzz is the tensor's principal value of largest size. A coupling is the size of eQVzz/h, for the isotope's tabulated quadrupole moment Q (Stone, IAEA, INDC(NDS)-0833, 2021). A site's number counts its element's sites in the structure's order."], "structure": {"cell": {"a": 5.845, "c": 46.337}, "sites": [["Rb", "3a", 0, 0, 0], ["Rb", "6c", 0, 0, 0.1369], ["Rb", "6c", 0, 0, 0.2508], ["Ga", "3b", 0, 0, 0.5], ["As", "6c", 0, 0, 0.4511]], "relaxed_in": "r²SCAN+rVV10", "starting_structure": "a calculated one from the Alexandria database"}, "values": {"sites": {"Rb1": {"Vzz_1e21_V_per_m2": 1.39, "asymmetry": 0.0, "isotope": "87Rb", "quadrupole_coupling_size_MHz": 4.48, "highest_NQR_line_MHz": 2.24}, "Rb2": {"Vzz_1e21_V_per_m2": 7.42, "asymmetry": 0.0, "isotope": "87Rb", "quadrupole_coupling_size_MHz": 24.0, "highest_NQR_line_MHz": 12.0}, "Rb3": {"Vzz_1e21_V_per_m2": 0.74, "asymmetry": 0.0, "isotope": "87Rb", "quadrupole_coupling_size_MHz": 2.39, "highest_NQR_line_MHz": 1.19}, "Ga": {"Vzz_1e21_V_per_m2": -20.3, "asymmetry": 0.0, "isotope": "69Ga", "quadrupole_coupling_size_MHz": 84.1, "highest_NQR_line_MHz": 42.0}, "As": {"Vzz_1e21_V_per_m2": 12.5, "asymmetry": 0.0, "Vzz_axis": "along c (towards a neighbouring Ga)", "isotope": "75As", "quadrupole_coupling_size_MHz": 94.4, "highest_NQR_line_MHz": 47.2}}}, "ground_state": {"method": "r²SCAN+rVV10", "program": "dft", "energy_above_hull_meV_per_atom": 133, "magnetic_order": "none"}, "notes_on_the_results": {"notes": ["By Löwdin's projections, As's p orbital along the axis of Vzz holds 1.19 electrons, and the two across it 1.50 each on average. These counts move charge from anions to cations, so they compare only between sites with like neighbours, and to about 0.03 electron. In our tests such counts followed large changes of a gradient, but not always those of about 10%.", "At Rb1, Rb2, Rb3 and Ga, a coarser mesh of k-points may change the gradient by up to a quarter, or by 0.04 × 10²¹ V/m² where it is small."]}, "run_times": {"this_property": ["r²SCAN+rVV10 single point with electric field gradients, 2 runs (8 atoms): 12 s (512 k-points) and 21 s (968 k-points) on 16 vCPUs (Intel Xeon).", "r²SCAN+rVV10 single point (8 atoms, 242 k-points): 61 s on 4 vCPUs (Intel Xeon).", "Together these used 13 vCPU-minutes."]}}